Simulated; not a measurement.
{"formula": "BaCrO4", "space_group": "Pnma", "property": "each d shell's own U and V, and the gap and moments with them", "method": {"name": "linear response for U and V in r²SCAN, starting from the crystal as relaxed in r²SCAN", "program": "dft", "settings": {"element": "Cr"}, "run_in": "r²SCAN+U+V", "as_run": ["The DFT code calculated U and V by linear response in r²SCAN, without spin and with no atom moved, and repeated that until they were self-consistent."], "by_quantity": ["band gap: r²SCAN with its own U and V"], "in_general": "U, the repulsion within a d shell, and V, that with the ligands' p shells, come from their occupations' response to shifted levels, self-consistently in r²SCAN, on the ground state's structure and magnetic order. A U belongs to its functional and orbitals, here the 2+ ions'. Gaps missed measured ones by 0.4 eV on average in chlorides, bromides and chalcogenides, and 1 in oxides. MnF₂'s is over 3 eV too narrow. The DFT code calculates the states, their responses and each U and V. Our own scripts take means, gaps and orbitals' shares from its outputs, and the middle of any V that it gives only as a range.", "caveats": ["U and V are calculated, but the orbitals on which they act were chosen here partly for giving gaps nearer to some measured ones, perhaps including this crystal's."]}, "notes": ["The DFT code calculated U and V by linear response in r²SCAN, without spin and with no atom moved, and repeated that until they were self-consistent."], "values": {"mean_U_by_linear_response_in_r²SCAN_in_eV": 6.22, "mean_V_to_the_ligands_by_linear_response_in_r²SCAN_in_eV": 1.78, "band_gap_by_r²SCAN+U+V_in_eV": 4.38, "band_gap_by_r²SCAN+U_with_its_own_U_and_no_V_in_eV": 3.51, "largest_moment_of_an_atom_by_r²SCAN+U+V_in_μB": 0}, "structure": {"cell": {"a": 9.102, "b": 5.534, "c": 7.337}, "sites": [["Ba", "4c", 0.1836, 0.25, 0.1556], ["Cr", "4c", 0.058, 0.25, 0.6939], ["O", "4c", 0.1822, 0.25, 0.5334], ["O", "4c", 0.3907, 0.25, 0.8856], ["O", "8d", 0.0816, 0.0091, 0.8222]], "relaxed_in": "r²SCAN", "starting_structure": "a calculated one from the Materials Project"}, "notes_on_the_results": {"notes": ["U: Cr 6.22 eV. V: Cr–O 1.72 to 1.75 eV at 1.63 Å and 1.83 eV at 1.65 Å.", "Raising the d levels of one Cr atom drives electrons out of its shell at 0.485 per eV with the potential held, and at 0.115 once the other electrons have responded. U is roughly the difference of those two rates' reciprocals.", "Occupations of the natural d orbitals, out of 1: Cr, 4.09 electrons, 0.44 × 3, 0.37 × 2 of each spin.", "Band gap: U and V give 4.38 eV, the same U alone gives 3.51 eV, and plain r²SCAN gives 3.23 eV.", "Within 0.3 eV of the k-mesh's band edges, the valence band is 98% O p, and the conduction band 63% Cr d and 32% O p. Here d is counted on the 2+ ions' orbitals."]}, "run_times": {"this_calculation": ["r²SCAN+U+V self-consistent Hubbard parameters by DFPT with ground states and bands (24 atoms, 2×2×2 k-mesh, 8-point q-mesh): 16 min on 16 vCPUs (Intel Xeon)."]}}